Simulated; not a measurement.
{"formula": "In7AlSb8", "space_group": "F-43m", "property": "Pockels effect", "method": {"name": "r²SCAN perturbation theory for χ⁽²⁾, the Raman tensors and the Born charges, and r²SCAN+rVV10 finite displacements for the vibrations at Γ, in a clamped cell at 0 K and at low optical frequency", "program": "The DFT code, with our own scripts for combining those by Veithen, Gonze and Ghosez's formula", "known_error": "The error of these figures isn't known, since our tests against measurement counted no such run."}, "notes": ["A direction in square brackets is a lattice vector's.", "If spin–orbit coupling, which this response leaves out, makes the real gap narrower than r²SCAN's is without it, the electrons' response is probably larger, and if it closes or inverts the gap these values don't hold.", "The remaining notes are on the crystal's structure and ground state.", "The ground state's two gaps alone don't show whether spin–orbit coupling has inverted the bands.", "With spin–orbit coupling a gap in r²SCAN+rVV10 is usually too narrow, unless the bands are inverted, so it needn't be nearer the real one than the gap without."], "caution": "Some of these results are doubtful; see the notes after them.", "values": {"largest_r_pm_per_V": null, "largest_n3r_pm_per_V": null, "largest_n3r_over_the_permittivity_along_the_field_pm_per_V": null}, "structure": {"cell": {"a": 12.947}, "sites": [["In", "4a", 0, 0, 0], ["In", "24g", 0.0008, 0.25, 0.25], ["Al", "4b", 0.5, 0.5, 0.5], ["Sb", "16e", 0.3792, 0.3792, 0.3792], ["Sb", "16e", 0.875, 0.875, 0.875]], "relaxed_in": "r²SCAN+rVV10", "starting_structure": "an ordered model of a disordered alloy, made by putting other elements into a structure from the Materials Project or the Crystallography Open Database and relaxing it with the learned potential PET-OMat"}, "ground_state": {"method": "r²SCAN+rVV10", "program": "dft", "energy_above_hull_meV_per_atom": 5, "magnetic_order": "none"}, "notes_on_the_results": {"notes": ["This run failed a check, so its figures are only in these notes, as calculated, and aren't given as values. In r²SCAN+rVV10 the least direct gap is only 0.34 eV, under our limit of 0.7 eV, below which a response of third order depends strongly on the gap, and may not be converged.", "The electrons' response keeps r²SCAN's own gap, which is about 0.3 eV on its k-mesh, though a mesh can miss the band edges. The cell is clamped, as above its acoustic resonances, so the part that a piezoelectric strain adds is left out.", "r in pm/V, with its electrons' and its ions' parts in brackets, and x, y and z along a, b and c: r₄₁ = +5.57 (+7.36, −1.79), and symmetry gives the rest.", "The largest coefficient for any polarisation of the light and direction of the field is 6.43 pm/V, for light polarised along [111] and a field along [111]. The clamped permittivity along that field is 16.3.", "Of that coefficient, taken as positive, the electrons give +8.50 pm/V and the ions −2.07. The ions' largest parts come from the vibrations at 181 cm⁻¹ (−1.18 pm/V, with its kinetic energy 50% on Sb and 50% on In) and 176 cm⁻¹ (−0.64 pm/V, with 55% on Sb and 45% on In).", "The electrons' refractive index n at low frequency is 3.795. A field E changes the refractive index n by −n³rE/2.", "The product n³r reaches 352 pm/V, for about the same light and field as r.", "The ratio of n³r to the clamped permittivity along the field reaches 21.5 pm/V, for about the same light and field as r.", "The remaining notes are on the crystal's structure and ground state.", "In r²SCAN+rVV10, a gap as narrow as this crystal's is often half the real one, or less."]}, "run_times": {"this_property": ["r²SCAN DFPT Raman tensors and χ⁽²⁾ with their ground state (16 atoms, 3×3×3 k-mesh, 5×5×5 k-mesh for the density and further k-points of its own for the field's response): 27 min on 16 vCPUs (AMD EPYC).", "r²SCAN+rVV10 finite-difference Γ-point phonons with their ground state (16 atoms, 4×4×4 k-mesh): 1.7 min on 16 vCPUs (AMD EPYC).", "r²SCAN DFPT permittivity and Born charges with their ground state (16 atoms, 4×4×4 k-mesh, 7×7×7 k-mesh for the density and further k-points of its own for the field's response): 4.3 min on 4 vCPUs (AMD EPYC 9R45).", "Together these used 7.9 vCPU-hours."]}}